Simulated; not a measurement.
{"formula": "NaTl2VBr6", "space_group": "R-3", "property": "magnetic ground state among collinear orders", "method": {"name": "r²SCAN+U+rVV10 (U = 1 eV on V)", "program": "dft", "known_error": "On oxides and halides with a U in our tests, it told rightly whether a magnet has a net moment or is an antiferromagnet in 158 of 184, missed measured ordered moments by 0.3 μB on average, and gave an order to 10 of 11 that really have none. Its competing phases and elements may have used any of our builds. Put on one zero, their energies agreed within 0.13 meV per atom in nine of ten, but about one magnetic run in fifty ended in another state."}, "notes": ["The moments are spins alone, and a site's is that within a sphere whose radius is about 0.4 of its atom's shortest bond.", "The values with spin–orbit coupling rest on a further run, with no atom moved and the spins started along c. All the others leave it out.", "In our tests on five chlorides and bromides, the gap in r²SCAN with a U was up to 1.5 eV too narrow."], "caution": "Some of these results are doubtful; see the notes after them.", "structure": {"cell": {"a": 7.659, "c": 17.471}, "sites": [["Na", "3a", 0, 0, 0], ["Tl", "6c", 0, 0, 0.2549], ["V", "3b", 0, 0, 0.5], ["Br", "18f", 0.0283, 0.4441, 0.2494]], "relaxed_in": "r²SCAN+U+rVV10 (U = 1 eV on V)", "starting_structure": "a calculated one from the Alexandria database"}, "values": {"magnetic_order": "ferromagnetic", "kind_of_order_is_decided_in_this_method": false, "net_moment_μB_per_formula_unit": 2.0, "magnetisation_T": 0.079, "site_moments_μB": {"V": 1.84}, "with_spin_orbit": {"sizes_of_spin_moments_μB": {"V": 1.84}, "net_spin_moment_μB_per_formula_unit": 2.0}, "without_it_on_the_same_k_points": {"sizes_of_spin_moments_μB": {"V": 1.84}, "net_spin_moment_μB_per_formula_unit": 2.0}, "list_of_orders": [{"order": "parallel spins", "energy_meV_per_magnetic_atom": 0}, {"order": "spins opposed in all of the V–V pairs at 7.31 Å", "energy_meV_per_magnetic_atom": 0.0}, {"order": "spins opposed in 2/3 of the V–V pairs at 7.31 Å", "energy_meV_per_magnetic_atom": 0.1}, {"order": "spins opposed in 1/3 of the V–V pairs at 7.31 Å", "energy_meV_per_magnetic_atom": 0.1}]}, "ground_state": {"method": "r²SCAN+U+rVV10", "program": "dft", "energy_above_hull_meV_per_atom": 18}, "notes_on_the_results": {"notes": ["By their coarse meshes of k-points, the list's energies can be several meV off.", "The magnetic order is undecided, since the lowest states are too close to rank with confidence. One of them has opposed spins and no net moment, and the values are for another. The spins lie 7.3 Å or more apart and hardly couple, so they would be paramagnetic at all but the lowest temperatures.", "This is the lowest state found from five collinear starts. The list's distances and energies, per V, are from rougher runs with fewer k-points, on the structure relaxed from parallel spins. With the full k-points, and relaxed only where that promised a gain, the best other state lies 0.1 meV per V higher. The gap depends on the order: in r²SCAN+U+rVV10 and on the same k-points, another state, with opposed spins and no net moment, has a gap that is 0.15 eV wider. The list leaves out the state without moments, which lies at +1918.", "The electrons with a U may settle in several states, and this is the lowest that a search found in this cell."]}}